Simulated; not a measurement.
{"formula": "TiVAs2", "space_group": "P-3m1", "property": "magnetocrystalline anisotropy and orbital moments", "method": {"name": "r²SCAN with spin–orbit coupling, in the projected form, by second variation, summed by tetrahedra", "program": "dft", "known_error": "On 20 ferromagnetic metals in our tests, given their measured structures and orders, it had the measured easy direction for 16 and the anisotropy constant within a factor of two for 10, but another order can reverse its sign. r²SCAN has no unique form for spins that can tilt. On 60 random magnets with small cells, in the DFT code but with smearing, older PAW data and coarser k-meshes, the spin–orbit part in its multicollinear form, which we trust less, differed from the projected form's by a median of 21%, and had the other sign for 6. In the projected form, second variation came within 10% of self-consistent runs for 56 of the 58 of those that had both."}, "notes": ["The anisotropy is for 0 K, and includes the dipolar energy. We haven't tested the orbital moments against measurements.", "The remaining notes are on the crystal's structure and ground state.", "A non-collinear magnetic order, of which none was calculated, may be lower.", "r²SCAN can give a metal moments that are too large, or that the real one lacks, and can choose the wrong order."], "caution": "The crystal's structure or ground state is in some doubt; see the notes after the results.", "structure": {"cell": {"a": 3.62, "c": 6.082}, "sites": [["Ti", "1a", 0, 0, 0], ["V", "1b", 0, 0, 0.5], ["As", "2d", "1/3", "2/3", 0.2526]], "relaxed_in": "r²SCAN", "starting_structure": "a calculated one from the Materials Project"}, "values": {"anisotropy_constant_MJ_per_m3": 0.086, "anisotropy_energy_meV_per_magnetic_atom": 0.037, "easy_axis": "[−0.06 −0.11 1]", "hard_axis": "[0.50 1 0.03]", "direction_is_clear_of_the_k_point_error": true, "orbital_moments_μB": {"spins along [−0.06 −0.11 1]": {"V": -0.032}, "spins along a": {"V": -0.027}}}, "ground_state": {"method": "r²SCAN", "program": "dft", "energy_above_hull_meV_per_atom": 6, "magnetic_order": "antiferromagnetic"}, "notes_on_the_results": {"notes": ["In the calculated order, spins are opposed in 2/3 of the V–V pairs at 3.62 Å. The real crystal's pattern can be another.", "Spin–orbit coupling is added to the collinear state by second variation. In r²SCAN the spin moments within atomic spheres are V ±1.85 μB.", "The easiest direction is [−0.06 −0.11 1]. Spins along a cost 0.0369 meV per magnetic atom more, and along [0.50 1 0.03], the hardest, 0.0480. The barrier between the first two is K = 0.086 MJ/m³, to within about 0.007 from the k-points and how they are summed. The order has less symmetry than the crystal, and this is for the domain whose spins are reversed by the shortest step along [110] and kept by that along a.", "In meV per magnetic atom, the energy along a less that along [−0.06 −0.11 1] is made of +0.0260 from spin–orbit coupling in second variation with smearing, −0.0008 from removing the smearing and +0.0117 from the dipolar fields between the atoms (without a sample's shape). Half the change in each element's spin–orbit energy is Ti +0.0057, V +0.0084, As +0.0114. That splits what two elements cause together equally between them, and would add up to the first part if second order were exact.", "Orbital moments are means over a site's atoms, projected on orthogonalised (Löwdin) atomic orbitals, in second variation, and positive where parallel to the atom's spin.", "The dipolar part is summed over the spin density of the run without spin–orbit coupling. It leaves out each atom's field on itself, taking an atom to be all the points that lie nearest to it. With touching spheres as the atoms, it would be +0.0098 meV per magnetic atom, in place of +0.0117.", "In its projected form, r²SCAN sees the spin density only along the direction that is being tested, so a tilt of the spins away from that direction has no exchange field.", "The finest k-mesh has 1,008 points. The directions' energies are summed on it by tetrahedra, which have no smearing but converge more slowly with the k-mesh. The density, the spin and orbital moments and the elements' shares have a Gaussian smearing of 0.1 eV. The PAW data and the cutoff, of 429 eV, are the defaults of the DFT code.", "The remaining notes are on the crystal's structure and ground state.", "In its magnetic order, a distortion strains the crystal by up to 0.2% and shifts atoms by up to 0.04 Å, which is averaged out in the structure that is given."]}, "run_times": {"this_property": ["r²SCAN single point (16 atoms, 126 k-points, spin-polarised): 37 s on 8 vCPUs (Intel Xeon).", "NumPy and SciPy, dipolar sum over the spin density: 8 s on 8 vCPUs (Intel Xeon).", "r²SCAN single point with force-theorem magnetic anisotropy, continued from the converged state (16 atoms, 126 k-points, 1,008-point k-mesh for the non-self-consistent bands, spin-polarised): 8.2 min on 8 vCPUs (Intel Xeon).", "Together these used 71 vCPU-minutes."]}}